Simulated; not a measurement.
{"formula": "HfPd6Sn", "space_group": "P4/mmm", "property": "relaxed structure and formation energy", "method": {"name": "r²SCAN", "program": "dft", "known_error": "On alloys and other crystals with few anions or none in our tests, it missed measured formation enthalpies by 0.05 eV per atom and volumes by 1.5% on average. Its competing phases and elements may have used any of our builds. Put on one zero, their energies agreed within 0.13 meV per atom in nine of ten, but about one magnetic run in fifty ended in another state."}, "notes": ["A learned potential took the relaxation's first steps, and DFT finished it. No distortion of lower symmetry was looked for, except any that an order of spins or orbitals brings, so the crystal may be unstable against one.", "The values with spin–orbit coupling rest on a further run, with no atom moved. All the others leave it out.", "The hull is built from a list of measured and predicted phases of these elements, in the same method. Most of those were relaxed by a learned potential and then loosely by DFT, which in a few left the potential's cell as it was.", "In our tests the cohesive energies of 22 transition metals missed by 0.4 eV per atom on average, and a compound carries its elements' errors in proportion.", "The states at the Fermi level are averaged over about 0.1 eV.", "A label such as Pd1 counts that element's sites, in the structure's order.", "The formation energy is relative to hcp Hf, fcc Pd (ferromagnetic in r²SCAN, unlike the real metal; the moments lower that metal by about 10 meV per Pd atom) and grey Sn.", "Our list of phases has no other structure of this formula, so none was compared.", "r²SCAN puts grey tin, the reference for Sn, about 0.1 eV per atom too far below white tin, the metal (against the real difference in Mehl et al., arXiv:2010.07168). So a metal's formation energy can be about 0.1 eV too high for each Sn atom, as our fit to measured intermetallics also finds, with a wide scatter. That changes its energy above the hull only where elemental Sn is a competing phase."], "structure": {"cell": {"a": 3.994, "c": 7.978}, "sites": [["Hf", "1a", 0, 0, 0], ["Pd", "1c", 0.5, 0.5, 0], ["Pd", "1d", 0.5, 0.5, 0.5], ["Pd", "4i", 0, 0.5, 0.2455], ["Sn", "1b", 0, 0, 0.5]], "relaxed_in": "r²SCAN", "before_relaxation": {"source": "a calculated one, made by putting other elements into a structure from the Materials Project or the Crystallography Open Database and relaxing it with the learned potential PET-OMat", "space_group": "P4/mmm", "cell": {"a": 4.021, "c": 8.066}, "sites": [["Hf", "1a", 0, 0, 0], ["Pd", "1c", 0.5, 0.5, 0], ["Pd", "1d", 0.5, 0.5, 0.5], ["Pd", "4i", 0, 0.5, 0.2448], ["Sn", "1b", 0, 0, 0.5]]}}, "values": {"formation_energy_eV_per_atom": -0.699, "energy_above_hull_meV_per_atom": 0, "cohesive_energy_eV_per_atom": 4.98, "band_gap_eV": 0.0, "states_at_fermi_level_per_eV_per_atom": 0.19, "unenhanced_sommerfeld_coefficient_mJ_per_K2_per_mol_of_atoms": 0.44, "density_g_per_cm3": 12.21, "volume_Å3_per_atom": 15.91, "magnetic_order": "none", "formation_energy_with_spin_orbit_eV_per_atom": -0.696, "band_gap_with_spin_orbit_eV": 0.0, "states_at_fermi_level_with_spin_orbit_per_eV_per_atom": 0.19, "dimensions_of_bonding": 3, "is_polar": false, "nearest_neighbours_Å": {"Hf–Pd": 2.8, "Pd–Pd": 2.8, "Pd–Sn": 2.82}, "neighbours": {"Hf": "12 Pd (8 at 2.80 and 4 at 2.82 Å) [cuboctahedron]", "Pd1": "8 Pd at 2.80 Å and 4 Hf at 2.82 Å [cuboctahedron]", "Pd2": "4 Sn at 2.82 Å and 8 Pd at 2.85 Å [cuboctahedron]", "Pd3": "2 Hf at 2.80 Å, 8 Pd (2 at 2.80, 4 at 2.82 and 2 at 2.85 Å) and 2 Sn at 2.85 Å [cuboctahedron]", "Sn": "12 Pd (4 at 2.82 and 8 at 2.85 Å) [cuboctahedron]"}, "shortest_distances_of_other_pairs_Å": {"Hf–Sn": 3.99, "Hf–Hf": 3.99, "Sn–Sn": 3.99}, "lowest_mixture_of_other_formulas": [{"formula": "HfPd9Sn2", "space_group": "P4/mmm", "share_of_atoms": 0.5, "formation_energy_eV_per_atom": -0.635, "structure_is_from": "Alexandria"}, {"formula": "Hf2Pd9Sn", "space_group": "P4/mmm", "share_of_atoms": 0.5, "formation_energy_eV_per_atom": -0.762, "structure_is_from": "Alexandria"}], "energy_above_that_mixture_meV_per_atom": -1}, "notes_on_the_results": {"notes": ["The relaxed crystal is itself among the listed phases, one from Alexandria.", "No lower state came from starting with parallel spins.", "Its electrons could fill whole bands, but these overlap the next by at least 1.62 eV."]}, "run_times": {"relaxation_and_ground_state": ["The learned potential PET-MAD, first guess at the structure, which DFT may not use (8 atoms): 14 s on 4 vCPUs (AMD EPYC).", "r²SCAN single point, 5 runs (8 atoms): from 5 s (294 k-points, light settings) to 18 s (648 k-points) on 4 vCPUs, summing to 59 s.", "r²SCAN relaxation (8 atoms, 294 k-points, 6 steps): 7 s on 16 vCPUs (AMD EPYC).", "r²SCAN single point with band energies (8 atoms, 384 k-points, bands at 178 k-points): 14 s on 4 vCPUs (AMD EPYC 9R45).", "r²SCAN single point with density of states (8 atoms, 144 k-points, 1,152-point k-mesh for the density of states): 15 s on 4 vCPUs (Intel Xeon 6975P-C).", "r²SCAN+SOC single point with density of states (8 atoms, 144 k-points, 1,152-point k-mesh for the density of states): 41 s on 16 vCPUs (Intel Xeon).", "Together these used 20 vCPU-minutes."]}}